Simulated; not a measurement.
{"formula": "Na3Tl3SnO8", "space_group": "R-3m", "property": "refractive index and optical absorption", "method": {"name": "r²SCAN by independent particles, moved to HSE06's gap, without excitons, local fields, phonons or spin–orbit coupling", "program": "dft", "known_error": "In our tests on 54 crystals with direct gaps over 1.2 eV, it missed the refractive index measured below the gap by 3% on average, while Abbe numbers were about a quarter too high, and absorption near the edge was often only half the measured."}, "notes": ["If p, d or f levels of Tl form a band edge, spin–orbit coupling mixes them, which can brighten a weak or forbidden transition, though not one that parity forbids, and can shrink the spread between polarisations.", "The onsets share the error of HSE06's gap. In our tests on 31 oxides and halides of Zn, Cd, Ga, In, Ge, Sn or Sb, HSE06's gap was nearly always narrower than the measured one, by 0.55 eV on average.", "The remaining notes are on the crystal's structure and ground state.", "The gap of an oxide of Zn, Cd, In or tetravalent Sn in r²SCAN is often half the real one."], "values": {"refractive_index_at_long_wavelengths": 2.03, "electronic_permittivity": 4.14, "refractive_index_at_589_nm": 2.13, "refractive_index_at_589_nm_by_polarisation": {"across c": 2.19, "along c": 2.02}, "birefringence_at_long_wavelengths": 0.148, "birefringence_at_589_nm": 0.168, "abbe_number": null, "onset_of_direct_absorption_at_1_per_μm_eV": 2.88, "onset_above_band_gap_eV": 0.72, "onset_of_direct_absorption_at_10_per_μm_eV": 3.43, "direct_absorption_at_589_nm_per_μm": 0, "efficiency_of_an_ideal_solar_cell_0.5_μm_thick_by_direct_absorption_percent": 6.6}, "structure": {"cell": {"a": 6.65, "c": 16.575}, "sites": [["Na", "9d", 0.5, 0, 0.5], ["Tl", "9e", 0.5, 0, 0], ["Sn", "3a", 0, 0, 0], ["O", "6c", 0, 0, 0.2598], ["O", "18h", 0.1517, 0.8483, 0.0694]], "relaxed_in": "r²SCAN", "starting_structure": "a calculated one from the Alexandria database"}, "ground_state": {"method": "r²SCAN", "program": "dft", "energy_above_hull_meV_per_atom": 22, "magnetic_order": "none"}, "notes_on_the_results": {"notes": ["Every transition is moved up by 0.85 eV, which makes the least direct gap 2.16 eV, as in HSE06. That is also its band gap.", "The transition across r²SCAN's least direct gap, at Γ, is forbidden or nearly so: its Kane energy 2|p|²/m is under 0.01 eV. The first transition at that point whose mean Kane energy is 1 eV or more lies 0.73 eV higher.", "Direct absorption that is under 1 per μm, but can still matter in a thick piece, begins at the least direct gap of 2.16 eV.", "Some polarisation reaches 1 per μm at 2.80 eV, and at 2.90 eV all of them do, a spread of 0.09 eV. By axis, it is first reached at 2.80 eV across c and 2.90 eV along c.", "Up to 9 eV, the mean ε₂, smoothed by 0.1 eV, has peaks of 3.0 at 4.9 eV, 4.4 at 6.8 eV and 4.4 at 8.5 eV.", "The mean index rises by 0.1033 from 656 to 486 nm, for an Abbe number of 11.0, which doesn't count, since the crystal absorbs at or near those wavelengths.", "Sunlight (AM1.5G) offers 11.2 mA/cm² above the band gap of 2.16 eV, of which a film 500 nm thick on a mirror, with no reflection at its front, absorbs 3.9. With only the radiative loss of a perfect absorber with that gap, a film's efficiency would be 6.6%."]}, "run_times": {"this_property": ["HSE06 single point (15 atoms, 4×4×4 k-mesh): 10 s on 16 vCPUs (AMD EPYC).", "r²SCAN single point with independent-particle optics (15 atoms, 108 k-points, 110 bands, k·p interpolation between the k-points): 73 s on 4 vCPUs (Intel Xeon).", "r²SCAN single point with independent-particle optics (15 atoms, 108 k-points, 1 k-point for the optics, 20 empty bands): 13 s on 4 vCPUs (Intel Xeon).", "Together these used 8.4 vCPU-minutes."]}}